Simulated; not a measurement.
{"formula": "Rb5Au2I", "space_group": "I4/mcm", "property": "relaxed structure and formation energy", "method": {"name": "r²SCAN", "program": "our DFT code", "known_error": "On alloys and other crystals with few anions or none in our tests, it missed measured formation enthalpies by 0.05 eV per atom and volumes by 1.5% on average. Its competing phases and elements may have used any of our builds. Put on one zero, their energies agreed within 0.13 meV per atom in nine of ten, but about one magnetic run in fifty ended in another state."}, "notes": ["A learned potential took the relaxation's first steps, and DFT finished it. No distortion of lower symmetry was looked for, except any that an order of spins or orbitals brings, so the crystal may be unstable against one.", "The values with spin–orbit coupling rest on a further run, with no atom moved and the spins started along c. All the others leave it out. In our tests on six compounds, our DFT code and VASP differed by 0.01 eV per atom on average in the coupling's effect on the formation energy.", "The hull is built from a list of measured and predicted phases of these elements, in the same method. Most of those were relaxed by a learned potential and then loosely by DFT, which in a few left the potential's cell as it was.", "In our tests the cohesive energies of 22 transition metals missed by 0.4 eV per atom on average, and a compound carries its elements' errors in proportion.", "The states at the Fermi level are averaged over about 0.1 eV.", "A label such as Rb1 counts that element's sites, in the structure's order.", "The formation energy is relative to bcc Rb, fcc Au and solid I₂.", "Our list of phases has no other structure of this formula, so none was compared."], "caution": "Some of these results are doubtful; see the notes after them.", "structure": {"cell": {"a": 9.228, "c": 17.112}, "sites": [["Rb", "4c", 0, 0, 0], ["Rb", "16l", 0.1728, 0.6728, 0.1354], ["Au", "8h", 0.3896, 0.8896, 0], ["I", "4a", 0, 0, 0.25]], "relaxed_in": "r²SCAN", "before_relaxation": {"source": "a calculated one from the Alexandria database", "space_group": "I4/mcm", "cell": {"a": 9.354, "c": 17.327}, "sites": [["Rb", "4c", 0, 0, 0], ["Rb", "16l", 0.172, 0.672, 0.1347], ["Au", "8h", 0.3886, 0.8886, 0], ["I", "4a", 0, 0, 0.25]]}}, "values": {"formation_energy_eV_per_atom": -0.553, "energy_above_hull_meV_per_atom": 50, "cohesive_energy_eV_per_atom": 2.03, "band_gap_eV": 0.0, "states_at_fermi_level_per_eV_per_atom": 0.62, "unenhanced_sommerfeld_coefficient_mJ_per_K2_per_mol_of_atoms": 1.46, "density_g_per_cm3": 4.32, "volume_Å3_per_atom": 45.53, "magnetic_order": "ferromagnetic", "kind_of_order_is_decided_in_this_method": true, "net_moment_μB_per_formula_unit": 0.97, "formation_energy_with_spin_orbit_eV_per_atom": -0.533, "band_gap_with_spin_orbit_eV": 0.0, "states_at_fermi_level_with_spin_orbit_per_eV_per_atom": 0.64, "dimensions_of_bonding": 3, "is_polar": false, "nearest_neighbours_Å": {"Au–Au": 2.88, "Rb–Au": 3.54, "Rb–I": 3.94}, "neighbours": {"Rb1": "4 Au at 3.74 Å, 8 Rb at 4.13 Å and 2 I at 4.28 Å", "Rb2": "3 Au (2 at 3.54 and 1 at 3.66 Å), 2 I at 3.94 Å and 5 Rb at 4.13 to 4.63 Å", "Au": "1 Au at 2.88 Å and 8 Rb (4 at 3.54, 2 at 3.66 and 2 at 3.74 Å)", "I": "10 Rb (8 at 3.94 and 2 at 4.28 Å)"}, "lowest_mixture_of_other_formulas": [{"formula": "Rb5Au3", "space_group": "P4/ncc", "share_of_atoms": 0.667, "formation_energy_eV_per_atom": -0.255, "structure_is_from": "Alexandria"}, {"formula": "RbI", "space_group": "Fm-3m", "share_of_atoms": 0.25, "formation_energy_eV_per_atom": -1.728, "structure_is_from": "the Materials Project"}, {"formula": "Rb", "share_of_atoms": 0.083}], "energy_above_that_mixture_meV_per_atom": 50}, "notes_on_the_results": {"notes": ["DFT often gives a metal weak moments that the real one lacks, so this one's may not be real."]}, "run_times": {"relaxation_and_ground_state": ["The learned potential PET-MAD, first guess at the structure, which DFT may not use (16 atoms): 13 s on 4 vCPUs (AMD EPYC).", "Our DFT code, r²SCAN single point, 2 runs (16 atoms): 8 s (75 k-points, light settings) and 13 s (16 k-points, spin-polarised) on 4 vCPUs (AMD EPYC).", "Our DFT code, r²SCAN single point, 9 runs (spin-polarised, light settings): from 8 s (16 atoms, 75 k-points) to 1.8 min (32 atoms, 32 k-points) on 16 vCPUs, summing to 5.7 min.", "Our DFT code, r²SCAN relaxation, 3 runs (16 atoms): from 10 s (147 k-points, 3 steps) to 31 s (75 k-points, spin-polarised, 5 steps) on 16 vCPUs, summing to 55 s.", "Our DFT code, r²SCAN single point with band energies (16 atoms, 147 k-points, bands at 38 k-points, spin-polarised): 49 s on 16 vCPUs (Intel Xeon).", "Our DFT code, r²SCAN single point with density of states (16 atoms, 32 k-points, 256-point k-mesh for the density of states, spin-polarised): 17 s on 16 vCPUs (AMD EPYC).", "Our DFT code, r²SCAN+SOC single point with density of states (16 atoms, 32 k-points, 256-point k-mesh for the density of states): 99 s on 16 vCPUs (Intel Xeon).", "Together these used 2.5 vCPU-hours."]}}